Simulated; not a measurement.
{"formula": "Cs(NH3)2Te", "space_group": "C2/c", "property": "band gap", "method": {"name": "HSE06, without phonons or spin–orbit coupling, but for the values that name the coupling", "program": "dft", "known_error": "In our tests HSE06 closed several narrow gaps, of up to 0.3 eV, and an optical one of 0.75 eV. A zero can also be false where the real crystal has a lower symmetry."}, "notes": ["The calculation keeps the crystal's symmetry, so it could miss a gap that needs orbitals or charges to order, or atoms to pair."], "caution": "The crystal's structure or ground state is in some doubt; see the notes after the results.", "structure": {"cell": {"a": 10.355, "b": 9.842, "c": 5.842, "beta": 97.3}, "sites": [["Cs", "4e", 0, 0.1608, 0.25], ["N", "8f", 0.1834, 0.1105, 0.8198], ["H", "8f", 0.1489, 0.2073, 0.7896], ["H", "8f", 0.2322, 0.0831, 0.686], ["H", "8f", 0.2439, 0.3853, 0.0443], ["Te", "4e", 0, 0.5444, 0.25]], "relaxed_in": "r²SCAN+rVV10", "starting_structure": "a calculated one from the Alexandria database"}, "values": {"band_gap_eV": 0.0, "band_gap_with_spin_orbit_eV": 0.0}, "ground_state": {"method": "r²SCAN+rVV10", "program": "dft", "energy_above_hull_meV_per_atom": 18, "band_gap_eV": 0.0, "band_gap_with_spin_orbit_eV": 0.0, "magnetic_order": "none"}, "notes_on_the_results": {"notes": ["The bands touch, cross or nearly do, so any gap is under 0.05 eV.", "The band edges aren't followed once the gap has closed, so how far the bands overlap or have crossed is unknown.", "When HSE06 is made self-consistent with spin–orbit coupling, any gap is still under 0.05 eV.", "The remaining notes are on the crystal's structure and ground state.", "The ground state's bands, in r²SCAN+rVV10, touch or overlap only slightly, and that functional can close a real gap."]}, "run_times": {"this_property": ["HSE06 single point with band energies (20 atoms, 54 k-points, bands at 6 k-points): 31 s on 16 vCPUs (Intel Xeon).", "HSE06+SOC single point with band energies (20 atoms, 54 k-points, bands at 1 k-point): 2.2 min on 16 vCPUs (Intel Xeon).", "Together these used 44 vCPU-minutes."]}}